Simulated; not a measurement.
{"formula": "AgP3S6", "space_group": "P2/c", "property": "electric field gradients and quadrupole couplings", "method": {"name": "r²SCAN+rVV10", "program": "dft", "known_error": "In our tests on 74 crystals, 83 quadrupole couplings of various elements lay typically 10% from the measured ones, and within 25% four times in five, though small ones can be far off."}, "notes": ["The gradients are for atoms at rest. Vzz is the tensor's principal value of largest size. A coupling is the size of eQVzz/h, for the isotope's tabulated quadrupole moment Q (Stone, IAEA, INDC(NDS)-0833, 2021). A site's number counts its element's sites in the structure's order.", "The remaining notes are on the crystal's structure and ground state.", "r²SCAN+rVV10 puts Cu's and Ag's filled d levels too high, so such a compound's gap is typically 0.6 to 1.1 eV too narrow, and can close."], "caution": "Some of these results are doubtful; see the notes after them.", "values": {"sites": {"Ag": {"Vzz_1e21_V_per_m2": 6.33, "asymmetry": 0.34}, "P1": {"Vzz_1e21_V_per_m2": -6.23, "asymmetry": 0.39}, "P2": {"Vzz_1e21_V_per_m2": 3.01, "asymmetry": 0.64}, "S1": {"Vzz_1e21_V_per_m2": -17.7, "asymmetry": 0.72, "Vzz_axis": "at 86° to its shortest bond (to P)", "isotope": "33S", "quadrupole_coupling_size_MHz": 29.6, "highest_NQR_line_MHz": 16.0}, "S2": {"Vzz_1e21_V_per_m2": -16.6, "asymmetry": 0.91, "Vzz_axis": "at 89° to its shortest bond (to P)", "isotope": "33S", "quadrupole_coupling_size_MHz": 27.8, "highest_NQR_line_MHz": 15.7}, "S3": {"Vzz_1e21_V_per_m2": 17.1, "asymmetry": 0.4, "Vzz_axis": "towards a neighbouring P", "isotope": "33S", "quadrupole_coupling_size_MHz": 28.7, "highest_NQR_line_MHz": 14.7}}}, "structure": {"cell": {"a": 6.692, "b": 11.42, "c": 5.857, "beta": 104.94}, "sites": [["Ag", "2e", 0, 0.0472, 0.25], ["P", "2e", 0, 0.3805, 0.25], ["P", "4g", 0.1715, 0.2434, 0.7979], ["S", "4g", 0.2248, 0.2543, 0.4593], ["S", "4g", 0.2437, 0.3915, -0.0103], ["S", "4g", 0.2934, 0.0968, 0.9528]], "relaxed_in": "r²SCAN+rVV10", "starting_structure": "a calculated one from the Open Quantum Materials Database"}, "ground_state": {"method": "r²SCAN+rVV10", "program": "dft", "energy_above_hull_meV_per_atom": 44, "magnetic_order": "none"}, "notes_on_the_results": {"notes": ["By Löwdin's projections, S1's p orbital along the axis of Vzz holds 1.79 electrons, and the two across it 1.28 each on average; S2's p orbital along the axis of Vzz holds 1.78 electrons, and the two across it 1.33 each on average; S3's p orbital along the axis of Vzz holds 1.16 electrons, and the two across it 1.70 each on average. These counts move charge from anions to cations, so they compare only between sites with like neighbours, and to about 0.03 electron. In our tests such counts followed large changes of a gradient, but not always those of about 10%.", "Where the asymmetry is near 1, Vzz's sign and axis say little."]}, "run_times": {"this_property": ["r²SCAN+rVV10 single point with electric field gradients (20 atoms, 100 k-points): 15 s on 16 vCPUs (AMD EPYC).", "r²SCAN+rVV10 single point (20 atoms, 100 k-points): 15 s on 16 vCPUs (AMD EPYC).", "Together these used 8.0 vCPU-minutes."]}}